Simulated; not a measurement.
{"property": "the formation energy and dipole of a step, from a vicinal face", "crystal": "bcc W", "terrace": "(110)", "step": "the step along [1-11]", "vicinal_face": "(5 4 -1)", "PBEsol_sizes_ang": {"terraces' width": 11.6, "step's period": 2.73, "step's height": 2.23}, "series": ["The step along [1-11] on W(110), by the terraces' width", "The step along [1-11] between (110) terraces, on the (5 4 -1) faces of bcc crystals, by the crystal"], "method": "Plane-wave PAW DFT in VASP 6.6.1, in r²SCAN+rVV10, PBEsol, RPBE and LDA, with the dataset W_sv (made for PBE), a cutoff of 400 eV and 0.3 eV of first-order Methfessel–Paxton smearing, from which the energies are extrapolated to none. In rVV10, b is 11.95. PBEsol relaxed the atoms, keeping their symmetry, until no force passed 0.007 eV/Å, with rough real-space projectors and 24 k-points in the whole zone. Each method's energy is a single point on that structure, stretched to the method's own bulk lattice, on 120 k-points in PBEsol and as dense a mesh in the others. Each slab's energy includes a small correction for the truncation of its Ewald sum. The runs have no spin. There is no spin–orbit, zero-point or thermal term. No reconstruction was tried, though some real faces and edges have one.", "definitions": "A vicinal face is a regular staircase of terraces and steps, each one layer high. The step's energy is the face's energy less that of its terraces, for each period or length of step, so it includes the steps' interaction at this spacing. The terraces' part is read from a straight line through the energies of relaxed flat slabs of 4 to 12 layers, whose single points have 1505 k-points, at as many W atoms for the area projected on the terrace. That fit, and the mean that gives the terrace's work function, weight the thicker slabs more. The dipole is the fall in the work function from the flat terrace's, times the face's area for each period of step and the vacuum's permittivity, and is positive with its positive end outward. Each slab was cut from the bulk crystal with a centre of inversion, so that its two faces are alike, and no atom is held. Lengths are in Å, and atoms are listed from the outermost in. Neighbours are those within 3.28 Å as cut. An atom's move and the mean change in its distances to them are from the slab as cut. Its d centre is the mean energy of its filled d states, relative to the Fermi level.", "known_errors": "This method missed our check against 13 measured step energies, some of which are free energies at high temperature. r²SCAN+rVV10's median error was 17% (PBEsol 11%, LDA 14%, RPBE 41%), within our mark of 20%, but only 61% of clearly different pairs came in the right order, where we asked for 80%. Its eight values on Cu, Ag, Pt and Pb were all within 20%, and two on TiN(100) within 31%. On Nb(110) it was five times the measured value, whose surface probably held oxygen. Its dipoles were 28% under the measured one on Cu(111), and 76% under on Pt(111). In PBEsol tests, steps' energies on Cu(111), Cu(100), Ru(0001), Mo(110) and Ir(111) stayed within ±1.5% in slabs 16 to 24 Å thick. Al's were up to 17% higher at 18 Å than at 24 Å with a denser k-mesh and wider smearing, and their dipoles were up to 3.5 times as large, or of the other sign. From 24 to 36 Å, four of Al's then stayed within ±3%, though their dipoles still moved by 10 to 28%. One on Ir(110) varied by ±9% from 18 to 30 Å, one on Pb(100) by ±10% from 18 to 24 Å, and one on Pb(111) by ±13% from 18 to 36 Å. On wide terraces of Cu and Ag, a k-mesh 1.7 times as dense each way moved them by 1 to 3%. Relaxing in each method moved those on Cu, Ru, Mo and TiN(100) by at most 0.5%. None of 13 steps found a lower structure when shaken in a cell twice as long.", "step_energy_meV_per_period": {"r²SCAN+rVV10": 582, "PBEsol": 549, "RPBE": 478, "LDA": 552}, "step_energy_meV_per_ang": {"r²SCAN+rVV10": 212.0, "PBEsol": 200.9, "RPBE": 172.4, "LDA": 202.7}, "agreement": "The methods agree on its sign, and their range is 19% of their mean.", "changes_in_PBEsol's_energy_per_period_in_numerical_checks": {"a slab about 13 Å thick in place of 18": "+7 meV (1%)", "a k-mesh about 1.25 times as coarse each way": "-5 meV (1%)", "the two flat slabs of the nearest thicknesses in place of the line through all": "-2 meV (0%)"}, "trial_with_spin": "In r²SCAN+rVV10, on the relaxation's k-mesh and begun with 1 μB on each transition-metal atom, the thinner slab kept no moment over 0.05 μB.", "vicinal_face's_surface_energy_J_per_m2": {"r²SCAN+rVV10": 4.082, "PBEsol": 3.783, "RPBE": 3.275, "LDA": 3.842}, "vicinal_face's_work_function_eV": {"r²SCAN+rVV10": 4.75, "PBEsol": 4.7, "RPBE": 4.47, "LDA": 4.88}, "step_dipole_debye_per_period": {"r²SCAN+rVV10": 0.191, "PBEsol": 0.167, "RPBE": 0.167, "LDA": 0.156}, "change_in_PBEsol's_dipole_on_the_thinner_slab": "+0.001 debye (0%)", "in_PBEsol": {"missing_neighbours_per_period_beyond_the_terraces'": 2.0, "estimate_from_the_terrace's_energy_and_square_roots_of_neighbour_counts_meV_per_period": 873, "fall_in_the_step's_energy_by_relaxation_meV_per_period": 213, "slab": {"face": "(5 4 -1)", "atoms": {"W": 36}, "thickness_in_the_terrace's_layers": 8.0, "cell_ang": [[2.734, 0.0, 0.0], [0.0, 11.811, 0.0], [0.0, 0.0, 29.0]], "upper_face's_atoms_that_lack_neighbours": ["W at 2.34 8.76 22.84; 8 neighbours; moved by +0.07 -0.10 -0.18; bonds -2.6%; d centre -2.23 eV", "W at 1.41 6.29 22.44; 10 neighbours; moved by +0.04 -0.04 -0.10; bonds -1.6%; d centre -2.48 eV", "W at 0.45 3.81 21.98; 10 neighbours; moved by -0.01 +0.01 -0.06; bonds -1.1%; d centre -2.41 eV", "W at 2.28 1.29 21.50; 10 neighbours; moved by +0.00 +0.02 -0.06; bonds -1.0%; d centre -2.40 eV", "W at 1.35 10.57 21.13; 12 neighbours; moved by -0.02 +0.03 +0.06; bonds -0.2%; d centre -2.61 eV"]}}, "terrace's_surface_energy_J_per_m2": {"r²SCAN+rVV10": 3.865, "PBEsol": 3.574, "RPBE": 3.1, "LDA": 3.631}, "terrace's_work_function_eV": {"r²SCAN+rVV10": 4.97, "PBEsol": 4.9, "RPBE": 4.66, "LDA": 5.06}, "bulk_lattices_ang": {"r²SCAN+rVV10": {"a": 3.168}, "PBEsol": {"a": 3.156}, "RPBE": {"a": 3.198}, "LDA": {"a": 3.142}}, "run_times": ["r²SCAN+rVV10 fit of a bulk lattice, in VASP (1 atoms): 93 s on 16 vCPUs (AMD EPYC).", "PBEsol fit of a bulk lattice, in VASP (1 atoms): 35 s on 16 vCPUs (AMD EPYC).", "RPBE fit of a bulk lattice, in VASP (1 atoms): 32 s on 16 vCPUs (AMD EPYC).", "LDA fit of a bulk lattice, in VASP (1 atoms): 31 s on 16 vCPUs (AMD EPYC).", "PBEsol relaxation of a slab, in VASP (36 atoms): 917 s on 32 vCPUs (AMD EPYC).", "r²SCAN+rVV10 single point of a slab, in VASP (36 atoms): 3,355 s on 32 vCPUs (AMD EPYC).", "PBEsol relaxation of a slab, in VASP, 10 runs (4 to 26 atoms): 113 to 1,343 s each on 16 vCPUs (AMD EPYC, Intel Xeon).", "r²SCAN+rVV10 single point of a slab, in VASP, 10 runs (4 to 26 atoms): 396 to 3,182 s each on 16 vCPUs (AMD EPYC, Intel Xeon).", "PBEsol single point of a slab, in VASP, 2 runs (36 atoms): 912 to 1,711 s each on 32 vCPUs (AMD EPYC).", "PBEsol single point of a slab, in VASP, 10 runs (4 to 26 atoms): 134 to 1,492 s each on 16 vCPUs (AMD EPYC, Intel Xeon).", "RPBE single point of a slab, in VASP (36 atoms): 2,043 s on 32 vCPUs (AMD EPYC).", "RPBE single point of a slab, in VASP, 9 runs (4 to 12 atoms): 177 to 1,375 s each on 16 vCPUs (AMD EPYC, Intel Xeon).", "LDA single point of a slab, in VASP (36 atoms): 3,165 s on 32 vCPUs (AMD EPYC).", "LDA single point of a slab, in VASP, 9 runs (4 to 12 atoms): 132 to 1,572 s each on 16 vCPUs (AMD EPYC)."]}